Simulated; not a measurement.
{"formula": "FeSi", "space_group": "P2_13", "property": "the elastic constants, and the bulk, shear and Young's moduli", "method": {"name": "small strains, starting from the crystal as relaxed in r²SCAN+rVV10", "program": "our DFT code", "run_in": "r²SCAN+rVV10", "as_run": ["Our DFT code strained the relaxed crystal, in r²SCAN+rVV10."], "in_general": "The cell is strained slightly along each independent direction, its atoms are relaxed, and the elastic constants are read from the stresses, in the ground state's own method and magnetic order. The moduli are Hill's means for a dense polycrystal at 0 K. They say how a perfect crystal gives at first, and nothing of when it yields or breaks. Our DFT code, VASP or ABINIT gives the forces and stresses, and our own scripts fit the constants to them. Outside our DFT code they also relax the atoms, and they correct VASP's stress for its cutoff."}, "notes": ["Our DFT code strained the relaxed crystal, in r²SCAN+rVV10."], "structure": {"cell": {"a": 4.435}, "sites": [["Fe", "4a", 0.1107, 0.1107, 0.1107], ["Si", "4a", 0.4052, 0.4052, 0.4052]], "relaxed_in": "r²SCAN+rVV10", "starting_structure": "a calculated one from the Materials Project"}, "values": {"bulk_modulus_in_GPa": 202, "shear_modulus_in_GPa": 137, "Young's_modulus_in_GPa": 336}, "notes_on_the_results": {"notes": ["Elastic constants in GPa (atoms relaxed under strains of about 2%, averaged over magnetic domains): C₁₁ = 377, C₁₂ = 115, C₄₄ = 142.", "A polycrystal, by Hill's mean: bulk modulus 202 GPa, shear modulus 137 GPa, Young's modulus 336 GPa, Poisson's ratio 0.22."]}, "run_times": {"this_calculation": ["Our DFT code, r²SCAN+rVV10 relaxation in a fixed cell for the elastic constants, 9 runs (16 atoms, 864 k-points, spin-polarised): from 5.0 min (2 steps) to 16 min (5 steps) on 16 vCPUs (AMD EPYC), summing to 96 min."]}}